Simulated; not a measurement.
{"formula": "TlNbOCl4", "space_group": "C2", "property": "Bader charges", "method": {"name": "r²SCAN+rVV10, with Bader's analysis of the density", "program": "our DFT code", "known_error": "In our tests on over 100 crystals, our DFT code's and VASP's mean charges of an element differed by 0.01 e in the median, and by about 0.3 e at most, in perchlorates, where our DFT code's match a calculation with all the electrons."}, "notes": ["A Bader charge is not an oxidation state: in a salt it's usually smaller, and in an alloy it also counts how the atoms share the space.", "Our own script averages the atoms' charges, and gives any maximum of the density on a bond between two like atoms of a non-metal or metalloid to those atoms.", "The values leave out spin–orbit coupling.", "The remaining notes are on the crystal's structure and ground state.", "The gap of a halide in r²SCAN+rVV10 is typically 25 to 35% too narrow, by our tests."], "values": {"mean_charges_e": {"Tl": 0.79, "Nb": 2.59, "O": -1.04, "Cl": -0.58}, "mean_basin_volumes_Å3": {"Tl": 28.4, "Nb": 10.4, "O": 14.7, "Cl": 28.3}}, "structure": {"cell": {"a": 12.038, "b": 3.981, "c": 7.342, "beta": 108.69}, "sites": [["Tl", "2a", 0, 0, 0], ["Nb", "2b", 0, 0.4477, 0.5], ["O", "2b", 0, 0.0052, 0.5], ["Cl", "4c", 0.1428, 0.5146, 0.3397], ["Cl", "4c", 0.1498, 0.5144, 0.8059]], "relaxed_in": "r²SCAN+rVV10", "starting_structure": "a calculated one from the Open Quantum Materials Database"}, "ground_state": {"method": "r²SCAN+rVV10", "program": "our DFT code", "energy_above_hull_meV_per_atom": 0, "magnetic_order": "none"}, "run_times": {"this_property": ["Our DFT code, r²SCAN+rVV10 single point with Bader charges (7 atoms, 240 k-points): 38 s on 4 vCPUs (Intel Xeon)."]}}